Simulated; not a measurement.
{"formula": "BiAlIrO6", "space_group": "P-31c", "property": "lattice thermal conductivity", "of": {"temperature_K": 300}, "method": {"name": "the phonons' Boltzmann equation with three-phonon, four-phonon and isotope scattering but none by electrons or spins, and wave-like tunnelling between branches, on forces from r²SCAN", "program": "The DFT code, phono3py 4.13 and FourPhonon 1.3, with our own scripts for the force constants", "known_error": "In our test of r²SCAN near 300 K on 44 crystals that are bonded in three dimensions, it lay typically 13% above single crystals' measured values and 50% above polycrystals', and one in ten was off by a factor of 2. None of those was a metal or a magnet, or held hydrogen."}, "notes": ["The crystal is taken as perfectly ordered, and any mixing of its elements on one kind of site, as in a solid solution, would usually lower the conductivity, and greatly if their masses differ widely.", "The conductivity is a mean over directions, for the perfect lattice as it is at 0 K, whether or not that survives to this temperature.", "The force constants were fitted to the forces in 40 randomly displaced supercells, without the long-range forces of Born charges, for which the crystal's gap in r²SCAN is too narrow.", "The strongest bonds set the cubic forces' share, which says little of a loosely held atom.", "The carriers' medians are weighted by the heat that each mode carries, and that of the free path needn't be the product of the other two. These medians follow whichever modes still carry the heat, so more scattering can raise them.", "Branches are counted from the lowest at each wavevector.", "The phonons' mesh has 405 wavevectors, and a listed mode's share of the heat is that of all its equivalent wavevectors together. The modes nearest Γ also stand for the longer waves that the mesh misses, so their shares, and those of the lowest frequencies, depend on the mesh.", "Tunnelling between branches is in the conductivity, and is left out of the shares of the heat and of the medians.", "As calculated, the crystal has no gap, or one of under 0.1 eV. Heat that electrons carry, which is most of a good metal's, is left out, and so is their scattering of phonons.", "The heat capacity and the diffusivity too are the vibrations' alone.", "Wavevectors q are in the reciprocal axes of the conventional cell.", "The vibrations are calculated without spin–orbit coupling, which can shift them with such heavy atoms.", "The remaining notes are on the crystal's structure and ground state.", "The magnetic orders were compared without spin–orbit coupling, which is strong on Ir, and can change which is lowest.", "r²SCAN can choose the wrong magnetic order, or give one to a crystal that really has none."], "caution": "The crystal's structure or ground state is in some doubt; see the notes after the results.", "values": {"conductivity_W_per_m_K": 4.5, "conductivity_by_axis_W_per_m_K": {"a": 4.8, "b": 4.8, "c": 4.0}, "isotopically_pure_conductivity_W_per_m_K": 4.6, "conductivity_in_100_nm_grains_W_per_m_K": 3.5, "conductivity_by_axis_within_one_100_nm_grain_W_per_m_K": {"a": 3.7, "b": 3.7, "c": 3.1}, "frequency_below_which_heat_is_carried_in_100_nm_grains_cm-1": {"50%": 72, "90%": 292}, "percent_of_heat_by_the_lowest_three_branches_in_100_nm_grains": 47, "lattice_thermal_diffusivity_mm2_per_s": 1.8, "isochoric_heat_capacity_MJ_per_m3_K": 2.56, "heat_carriers": {"median_free_path_nm": 21, "median_speed_km_per_s": 2.2, "median_lifetime_ps": 10, "percent_of_heat_capacity_that_carries_half_the_heat": 1.6}, "frequency_below_which_heat_is_carried_cm-1": {"50%": 59, "90%": 252}, "percent_of_heat_by_frequency_cm-1": {"0 to 50": 36, "50 to 100": 34, "100 to 150": 10, "150 to 200": 5, "200 to 250": 5, "250 to 300": 3, "300 to 350": 2, "over 350": 5}, "percent_of_heat_by_branch": {"1": 17, "2": 21, "3": 19, "4": 4, "5": 5, "6": 2, "7 to 54": 32}, "modes_that_carry_the_most_heat": [{"branch": 3, "at": "q = (1/9, 0, 0)", "equivalent_wavevectors": 6, "frequency_cm-1": 47, "speed_km_per_s": 5.1, "lifetime_ps": 19, "percent_of_heat": 6.0}, {"branch": 2, "at": "q = (1/9, 0, 1/5)", "equivalent_wavevectors": 12, "frequency_cm-1": 33, "speed_km_per_s": 3.0, "lifetime_ps": 30, "percent_of_heat": 5.6}, {"branch": 3, "at": "q = (1/9, 0, 1/5)", "equivalent_wavevectors": 12, "frequency_cm-1": 55, "speed_km_per_s": 4.5, "lifetime_ps": 13, "percent_of_heat": 5.4}, {"branch": 1, "at": "q = (1/9, 0, 1/5)", "equivalent_wavevectors": 12, "frequency_cm-1": 27, "speed_km_per_s": 2.4, "lifetime_ps": 34, "percent_of_heat": 4.1}, {"branch": 2, "at": "q = (1/9, 0, 0)", "equivalent_wavevectors": 6, "frequency_cm-1": 29, "speed_km_per_s": 3.2, "lifetime_ps": 22, "percent_of_heat": 2.8}, {"branch": 1, "at": "q = (1/9, 0, 2/5)", "equivalent_wavevectors": 12, "frequency_cm-1": 39, "speed_km_per_s": 2.2, "lifetime_ps": 31, "percent_of_heat": 2.5}, {"branch": 3, "at": "q = (0, 0, 1/5)", "equivalent_wavevectors": 2, "frequency_cm-1": 28, "speed_km_per_s": 4.0, "lifetime_ps": 39, "percent_of_heat": 2.3}, {"branch": 2, "at": "q = (1/9, 1/9, 0)", "equivalent_wavevectors": 6, "frequency_cm-1": 44, "speed_km_per_s": 2.7, "lifetime_ps": 28, "percent_of_heat": 1.8}], "heat_capacity_weighted_anharmonic_linewidth_percent_of_frequency": 1.4, "cubic_forces_at_classical_thermal_displacements_percent_of_harmonic": 14, "four_phonon_percent_of_heat_carrying_phonons_scattering": 8, "tunnelling_percent_of_conductivity": 7}, "structure": {"cell": {"a": 5.059, "c": 9.834}, "sites": [["Bi", "2b", 0, 0, 0], ["Al", "2c", "1/3", "2/3", 0.25], ["Ir", "2d", "2/3", "1/3", 0.25], ["O", "12i", 0.0043, 0.3724, 0.1434]], "relaxed_in": "r²SCAN", "starting_structure": "a calculated one from the Alexandria database"}, "ground_state": {"method": "r²SCAN", "program": "dft", "energy_above_hull_meV_per_atom": 24, "magnetic_order": "antiferromagnetic"}, "notes_on_the_results": {"notes": ["The forces are those of the antiferromagnetic state that was calculated, at 0 K. Its spins then have less symmetry than the crystal, so the fit averages the force constants over their domains, and misses the harmonic forces by 2.7%. Heat that the spins carry is left out, and so is their scattering of phonons. That scattering would lower the lattice's part, above all where the spins are disordered. In our test at 300 K, MnF₂, MnO and MnTe, and NiO and Fe₂O₃ with a U, came out at 0.7 to 1.4 times their measured conductivities, but Cr₂O₃ at 3.4 times.", "The conductivity would be 9% higher without four-phonon scattering, and unchanged in the relaxation-time approximation.", "Our own correction for the longest sound waves, which phono3py's mesh samples poorly, gives 11% of the conductivity.", "The grains' walls are taken to scatter every phonon. The conductivity in grains includes 0.33 W/(m K) of tunnelling, which was calculated again with the walls' scattering added to the modes' widths. The values by axis within one grain include tunnelling.", "Tunnelling isn't calculated again for the mean values without four-phonon scattering and with one isotope of each element, but is held at 0.33 W/(m K).", "By the fitted force constants, the lowest optical mode at Γ is 78 cm⁻¹, moving the atoms mostly perpendicular to c, with 99% of its kinetic energy on Bi; and the lowest mode of the waves that double the cell, at A, is 49 cm⁻¹, moving the atoms mostly perpendicular to c, with 50% of its kinetic energy on Bi, 31% on Ir and 14% on O. A mode can be low because its atoms are heavy, so these shares needn't show which atom is held most loosely.", "A separate calculation of its harmonic spectrum, by frozen waves, found no imaginary mode at its own wavevectors.", "The remaining notes are on the crystal's structure and ground state.", "Without a U, the gap in r²SCAN of a compound with moments on an open d shell can be several times too narrow."]}, "run_times": {"this_property": ["Drawing of randomly displaced supercells: 4 s on 4 vCPUs (AMD EPYC).", "r²SCAN single point, 44 runs (spin-polarised): from 95 s (108 atoms, 18 k-points) to 12 min (180 atoms, 32 k-points) on 16 vCPUs (AMD EPYC), summing to 2.6 h.", "phono3py and FourPhonon, phonon Boltzmann transport with three-phonon scattering and randomly sampled four-phonon processes, after a fit of force constants to given forces (18 atoms, 405 three-phonon q-points): 3.9 min on 16 vCPUs (AMD EPYC).", "Together these used 42 vCPU-hours."]}}